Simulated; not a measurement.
{"formula": "Bi2Se", "space_group": "P-3m1", "property": "relaxed structure and formation energy", "method": {"name": "r²SCAN+rVV10", "program": "dft", "known_error": "On layered crystals in our tests, it missed measured formation enthalpies by 0.08 eV per atom and volumes by 1.9% on average. Its competing phases and elements may have used any of our builds. Put on one zero, their energies agreed within 0.13 meV per atom in nine of ten, but about one magnetic run in fifty ended in another state."}, "notes": ["The hull is built from a list of measured and predicted phases of these elements, in the same method. Most of those were relaxed by a learned potential and then loosely by DFT, which in a few left the potential's cell as it was.", "Without spin–orbit coupling, which lowers free atoms of Tl, Pb, Bi and Po, the cohesive energy is too high.", "A label such as Bi1 counts that element's sites, in the structure's order.", "The formation energy is relative to rhombohedral Bi and trigonal Se."], "caution": "Some of these results are doubtful; see the notes after them.", "values": {"formation_energy_eV_per_atom": -0.237, "energy_above_hull_meV_per_atom": 7, "cohesive_energy_eV_per_atom": 2.84, "band_gap_eV": 0.0, "states_at_fermi_level_per_eV_per_atom": 0.05, "unenhanced_sommerfeld_coefficient_mJ_per_K2_per_mol_of_atoms": 0.12, "density_g_per_cm3": 8.67, "volume_Å3_per_atom": 31.73, "magnetic_order": "none", "formation_energy_with_spin_orbit_eV_per_atom": -0.198, "band_gap_with_spin_orbit_eV": 0.0, "states_at_fermi_level_with_spin_orbit_per_eV_per_atom": 0.07, "dimensions_of_bonding": 2, "is_polar": false, "nearest_neighbours_Å": {"Bi–Se": 2.9, "Bi–Bi": 3.02}, "neighbours": {"Bi1": "3 Bi at 3.02 Å and 3 Se at 3.52 Å", "Bi2": "6 Se (3 at 2.90 and 3 at 3.09 Å) [BiSe₆ octahedron, angles 87 to 96°]", "Bi3": "3 Bi at 3.02 Å [trigonal pyramid]", "Se1": "6 Bi at 3.09 Å [SeBi₆ octahedron]", "Se2": "6 Bi (3 at 2.90 and 3 at 3.52 Å) [SeBi₃ trigonal pyramid]"}, "lowest_mixture_of_other_formulas": [{"formula": "Bi2Se3", "space_group": "R-3m", "share_of_atoms": 0.556, "formation_energy_eV_per_atom": -0.439, "structure_is_from": "the Materials Project"}, {"formula": "Bi", "share_of_atoms": 0.444}], "energy_above_that_mixture_meV_per_atom": 7}, "structure": {"cell": {"a": 4.328, "c": 17.605}, "sites": [["Bi", "2c", 0, 0, 0.3276], ["Bi", "2d", "1/3", "2/3", 0.1028], ["Bi", "2d", "1/3", "2/3", 0.4239], ["Se", "1a", 0, 0, 0], ["Se", "2d", "1/3", "2/3", 0.8134]], "relaxed_in": "r²SCAN+rVV10", "before_relaxation": {"source": "a guess, made by putting other elements into a structure that a learned potential had relaxed, and scaling its cell", "space_group": "P-3m1", "cell": {"a": 4.37, "c": 18.309}, "sites": [["Bi", "2c", 0, 0, 0.3403], ["Bi", "2d", "1/3", "2/3", 0.1016], ["Bi", "2d", "1/3", "2/3", 0.4289], ["Se", "1a", 0, 0, 0], ["Se", "2d", "1/3", "2/3", 0.8151]]}}, "notes_on_the_results": {"notes": ["DFT reaches this structure both by itself and after a learned potential has taken the relaxation's first steps. No distortion of lower symmetry was looked for, except any that an order of spins or orbitals brings, so the crystal may be unstable against one.", "The values with spin–orbit coupling rest on a further run, with no atom moved. All the others leave it out. In our tests on four compounds of Pb, formation energies lay 0.12 eV per atom below measured enthalpies on average without the coupling, and 0.03 below with it. The coupling's change in the states at the Fermi level is only rough, above all near a band's edge, since its tetrahedra aren't corrected for the bands' curvature.", "The states at the Fermi level are averaged over about 0.1 eV. Its bands overlap so little that this average may be what gives it most of them, so they and the Sommerfeld coefficient are only rough.", "Through its 3 Se, Bi1 shares edges with 3 Bi, and corners with 9 Bi (Bi–Se–Bi 76 to 166°). Through its 6 Se, Bi2 shares edges with 12 Bi, and corners with 6 Bi (Bi–Se–Bi 166 to 180°).", "The strongest bonds, judged by their lengths, form layers, and the shortest contact between those is Bi–Se at 3.52 Å.", "Another structure of this formula, one from the Materials Project in space group P-3m1 too but with its atoms arranged differently, lies 51 meV per atom above the crystal.", "No moments survive from a start with parallel spins.", "It has no gap, as the valence and conduction bands overlap, by at least 0.13 eV.", "With spin–orbit coupling it has no gap, as the valence and conduction bands overlap by at least 0.34 eV. Without it there is none, as they overlap by at least 0.13 eV. The two overlaps come from different k-points, so a change in them needn't all be the coupling's.", "Its bands, in r²SCAN+rVV10, touch or overlap only slightly, and that functional can close a real gap."]}, "run_times": {"relaxation_and_ground_state": ["The learned potential PET-MAD, first guess at the structure, which DFT may not use (9 atoms): 19 s on 4 vCPUs (AMD EPYC).", "r²SCAN+rVV10 single point, 4 runs (9 atoms): from 9 s (72 k-points, light settings) to 13 s (72 k-points, spin-polarised, light settings) on 4 vCPUs (AMD EPYC), summing to 48 s.", "r²SCAN+rVV10 relaxation, 3 runs (9 atoms): from 6 s (98 k-points, 2 steps) to 15 s (225 k-points, 7 steps) on 16 vCPUs (AMD EPYC), summing to 36 s.", "r²SCAN+rVV10 relaxation (9 atoms, 36 k-points, 8 steps): 17 s on 4 vCPUs (AMD EPYC).", "r²SCAN+rVV10 single point with band energies, 4 runs (9 atoms, 98 k-points): from 8 s (bands at 51 k-points) to 18 s (bands at 311 k-points) on 16 vCPUs (AMD EPYC), summing to 44 s.", "r²SCAN+rVV10 single point with density of states (9 atoms, 98 k-points, 784-point k-mesh for the density of states): 11 s on 16 vCPUs (AMD EPYC).", "r²SCAN+rVV10+SOC single point with density of states (9 atoms, 98 k-points, 784-point k-mesh for the density of states): 23 s on 16 vCPUs (AMD EPYC).", "r²SCAN+rVV10+SOC single point with band energies (9 atoms, 98 k-points, bands at 12 k-points): 21 s on 16 vCPUs (AMD EPYC).", "Together these used 42 vCPU-minutes."]}}